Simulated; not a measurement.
{"formula": "Ba2RhAs", "space_group": "Amm2", "property": "band gap", "method": {"name": "HSE06, without phonons or spin–orbit coupling", "program": "dft", "known_error": "In our tests HSE06 closed several narrow gaps, of up to 0.3 eV, and an optical one of 0.75 eV. A zero can also be false where the real crystal has a lower symmetry."}, "structure": {"cell": {"a": 4.678, "b": 4.799, "c": 10.62}, "sites": [["Ba", "2a", 0, 0, 0], ["Ba", "2b", 0.5, 0, 0.292], ["Rh", "2a", 0, 0, 0.6852], ["As", "2b", 0.5, 0, 0.5994]], "relaxed_in": "r²SCAN+rVV10", "starting_structure": "a calculated one from the Alexandria database"}, "values": {"band_gap_eV": 0.0}, "ground_state": {"method": "r²SCAN+rVV10", "program": "dft", "energy_above_hull_meV_per_atom": 73, "band_gap_eV": 0.0, "magnetic_order": "none"}, "notes_on_the_results": {"notes": ["The valence and conduction bands overlap, by at least 0.29 eV."]}, "run_times": {"this_property": ["HSE06 single point with band energies (4 atoms, 162 k-points, bands at 12 k-points): 16 s on 16 vCPUs (AMD EPYC)."]}}